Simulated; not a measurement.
{"material": "amorphous SiO₂/largely crystalline HfO₂ with an oxide layer of Ag, at 10.9×10¹⁴ cations/cm²", "family": "thinner and thicker dipole layers between amorphous silica and largely crystalline hafnia", "design": {"dopant": "Ag", "codopant": null, "share": 50, "cations": 12}, "added_cations_1e14_per_cm2": {"Ag": 10.88}, "method": "Learned potentials made this structure. NEP89 quenched the two films, and PET-MAD relaxed them, and then, with every mass set to 25 u, melted the middle of the stack at 5000 K, held it at 3200 K for 4.5 ps, cooled it to 1400 K in 9 ps and then to 100 K, and relaxed it. r²SCAN at 500 eV (PAW, Γ point, dipole correction) then relaxed it for up to 12 steps, towards 0.12 eV/Å. Atoms tagged 0 stayed where the potentials put them, and those tagged 2 moved as one body. The undoped stacks' and crystalline oxides' values were calculated beforehand in the DFT code, with the same PAW files. A threshold shift is the vacuum step of a blank, which is the same stack with a layer of HfO₂, less this stack's. The blank's layer has as many cations as this one. What HSE06 adds to the blank is taken from a blank with eight. No cell was tested for whether bonds still join the silica to the hafnia.", "check_against_measurements": "At this dose the method failed its check. With La, Al and Y, mean shifts from the blank were 0.37 V off, where predicting no shift gives 0.29, though the three came out in the measured order. From the stack with no layer, which wasn't the check's zero, they were 0.20 V off. The measured values were interpolated or scaled from other doses, and the other elements and quantities are unchecked at this one. No measured shift was compared for Ag.", "limits": "There is no silicon channel, gate metal or fixed charge, and the layer was put at the interface by hand. The potentials have no explicit long-range electrostatics. PET-MAD's energies favour large dipoles more than r²SCAN's do, so it probably exaggerates differences between layers. The slab's free faces can set its gap. The melt's height is fixed by an assumed volume for each oxide, which the added thickness mostly repeats.", "note": "This is one small glass. Its step scatters from glass to glass by 0.6 to 1.2 V, depending on the layer, so only the mean of many is a prediction. A state's shares are as the DFT code divides it among the atoms, and another division would give other shares.", "zero_of_the_shifts": "The blank only adds HfO₂ to HfO₂, which should shift nothing, yet its vacuum step lies 0.41 ± 0.05 V from that of the stack with no layer, for an unknown cause. So the zero of these shifts is unsure by about that much, and those from the blank were mostly more negative than the measured ones.", "threshold_shift_of_all_cells_V": {"mean": -1.134, "standard_error": 0.082, "cells": 111, "mean_from_the_stack_with_no_layer": -0.73}, "r2SCAN": {"vacuum_step_hafnia_less_silica_eV": 0.516, "slab_gap_eV": 1.393, "highest_filled_state_shares": {"O": 0.35, "Si": 0.0, "Hf": 0.04, "Ag": 0.62}, "lowest_empty_state_shares": {"O": 0.36, "Si": 0.02, "Hf": 0.04, "Ag": 0.58}, "threshold_shift_V": -2.309, "largest_force_left_eV_per_angstrom": 0.099, "dopants": {"Ag": {"effective_coordination_number": 2.46, "oxygen_bond_angstrom": 2.241, "share_of_its_oxygens_on_Si": 0.39, "share_of_its_oxygens_on_Hf": 0.7}}, "Si_O_Si_bridges": 45, "oxygens_on_one_Si": 6, "O_O_bonds": 0}, "structure_from_the_learned_potentials": {"cell_angstrom": [10.5, 10.5, 30.0], "elements": "O O O O O O Si Si Si O O O Si O Si Si Si Si O O O O O Si O O O Si O O Si O O O Si O O O Si O O Si O O O O O Si Si O Si O O O O O Si O O Si O Si O Si Si Si O O Si O O O O Hf Hf O Hf Hf O O Hf O O O Hf O O O O O O O Hf O Hf O O O O O Hf Hf O O O Hf Hf Hf O Hf O Hf O O O Hf O Hf O O O O O Hf O O O O O Hf O O Hf O Hf O O O Hf O O Hf Hf O O O Ag Ag Ag Ag Ag O Ag Ag Ag Ag Ag Ag O O O Ag", "tags": "110011000000110100011000011101011011011011000001000010111000010101010111122221121222212121222121212221222112111121121212212111122212111111112212111111111111111111", "positions_angstrom": [[0.546, 5.279, 12.264], [2.786, 5.947, 11.019], [2.245, 6.961, 6.276], [9.739, 0.756, 5.49], [1.457, 10.344, 12.583], [5.232, 10.396, 10.876], [4.377, 3.445, 7.058], [8.325, 4.834, 6.838], [2.793, 5.748, 7.205], [3.972, 4.904, 6.425], [1.731, 2.239, 9.128], [9.006, 8.667, 5.817], [1.871, 1.422, 12.8], [4.163, 9.345, 13.185], [6.05, 4.673, 9.066], [8.802, 0.33, 10.729], [5.438, 9.182, 6.894], [8.047, 7.608, 6.614], [8.058, 1.578, 7.26], [9.768, 3.347, 10.012], [4.166, 8.048, 10.709], [2.16, 9.079, 8.027], [0.265, 2.458, 7.066], [9.608, 6.411, 8.849], [4.755, 3.789, 8.618], [7.035, 3.784, 10.026], [1.061, 7.795, 12.186], [0.649, 9.292, 11.697], [3.973, 8.956, 6.218], [8.968, 6.567, 13.237], [6.451, 1.424, 7.138], [8.139, 1.713, 11.34], [2.6, 6.124, 13.666], [10.213, 9.863, 7.697], [9.462, 5.642, 12.002], [8.564, 4.283, 12.088], [1.187, 9.284, 5.619], [5.397, 5.879, 9.922], [5.48, 8.676, 14.015], [9.506, 5.06, 7.951], [9.351, 6.205, 10.448], [1.814, 6.33, 12.292], [5.422, 9.258, 8.537], [1.712, 4.614, 7.676], [3.032, 2.526, 6.944], [6.487, 8.022, 6.488], [5.645, 2.652, 6.426], [3.911, 6.6, 10.036], [9.346, 2.083, 6.4], [3.34, 6.514, 8.517], [2.411, 8.58, 6.491], [6.914, 4.845, 7.685], [8.856, 0.142, 14.132], [8.411, 7.38, 8.223], [1.021, 9.373, 10.142], [10.018, 0.888, 9.811], [0.418, 2.188, 10.161], [0.404, 7.352, 8.62], [8.251, 6.157, 5.901], [1.647, 2.975, 7.699], [6.047, 0.08, 6.334], [4.894, 9.052, 11.745], [5.942, 1.275, 8.671], [8.346, 3.267, 10.851], [10.173, 9.781, 6.076], [6.084, 10.373, 9.504], [8.738, 3.546, 5.916], [0.971, 2.214, 11.656], [0.667, 8.96, 8.641], [6.284, 9.678, 14.978], [9.528, 9.683, 11.649], [1.503, 1.895, 14.295], [5.018, 4.444, 15.183], [1.975, 4.479, 22.978], [8.972, 4.472, 22.984], [0.223, 0.337, 22.686], [0.229, 7.062, 24.079], [7.187, 8.409, 20.376], [5.551, 9.554, 20.837], [7.226, 5.588, 22.699], [7.591, 0.838, 15.381], [7.226, 0.338, 22.693], [5.478, 5.918, 24.51], [0.208, 3.059, 22.495], [3.725, 1.809, 24.079], [8.866, 4.291, 20.815], [1.973, 0.669, 24.496], [3.817, 10.011, 18.364], [5.472, 3.107, 24.464], [9.438, 7.028, 20.233], [1.984, 8.362, 24.442], [3.742, 8.311, 22.491], [0.22, 1.81, 24.078], [1.858, 4.36, 20.887], [3.733, 7.064, 24.079], [5.196, 1.801, 20.325], [8.979, 8.359, 24.456], [5.508, 4.365, 20.797], [1.979, 5.922, 24.502], [1.967, 3.109, 24.445], [5.479, 9.724, 22.975], [0.414, 8.501, 20.285], [8.975, 0.664, 24.504], [3.728, 0.338, 22.684], [5.483, 8.36, 24.454], [8.926, 0.064, 18.796], [2.184, 5.799, 17.969], [5.478, 4.473, 22.987], [8.516, 1.716, 19.804], [3.83, 0.09, 20.152], [2.433, 4.5, 16.367], [3.732, 5.914, 15.368], [5.47, 0.664, 24.502], [6.929, 5.544, 16.933], [6.226, 8.431, 12.513], [7.222, 1.81, 24.086], [2.605, 1.772, 19.706], [8.974, 9.723, 22.977], [1.827, 7.037, 16.391], [8.982, 5.917, 24.508], [3.733, 3.06, 22.498], [0.365, 4.817, 18.372], [3.73, 5.586, 22.694], [6.385, 3.512, 16.266], [7.388, 9.364, 18.632], [3.683, 4.603, 18.871], [1.489, 6.896, 19.62], [8.966, 3.107, 24.462], [7.221, 3.057, 22.501], [1.977, 9.728, 22.971], [6.484, 3.582, 18.432], [0.225, 5.585, 22.693], [5.571, 5.495, 18.567], [2.06, 9.684, 20.856], [10.499, 5.33, 20.277], [9.008, 9.553, 20.792], [0.169, 9.614, 18.668], [7.64, 10.1, 9.863], [3.652, 3.341, 20.411], [6.32, 6.829, 19.699], [0.223, 8.31, 22.493], [7.231, 7.064, 24.086], [6.981, 2.897, 20.326], [7.232, 8.308, 22.496], [5.09, 7.324, 14.763], [3.414, 1.75, 12.497], [0.034, 6.786, 15.189], [7.624, 6.267, 14.989], [2.254, 2.49, 17.461], [4.466, 1.696, 14.374], [1.016, 4.088, 14.667], [5.714, 1.642, 16.126], [5.522, 9.488, 17.133], [8.993, 5.271, 17.463], [2.328, 8.925, 17.328], [0.358, 1.965, 20.422], [0.059, 1.194, 15.643], [8.844, 8.619, 13.774], [8.836, 0.719, 16.922], [4.21, 6.44, 17.339], [7.891, 2.852, 15.253], [4.07, 2.43, 10.551]]}, "structure_after_r2SCAN": {"cell_angstrom": [10.5, 10.5, 30.0], "elements": "O O O O O O Si Si Si O O O Si O Si Si Si Si O O O O O Si O O O Si O O Si O O O Si O O O Si O O Si O O O O O Si Si O Si O O O O O Si O O Si O Si O Si Si Si O O Si O O O O Hf Hf O Hf Hf O O Hf O O O Hf O O O O O O O Hf O Hf O O O O O Hf Hf O O O Hf Hf Hf O Hf O Hf O O O Hf O Hf O O O O O Hf O O O O O Hf O O Hf O Hf O O O Hf O O Hf Hf O O O Ag Ag Ag Ag Ag O Ag Ag Ag Ag Ag Ag O O O Ag", "tags": "110011000000110100011000011101011011011011000001000010111000010101010111122221121222212121222121212221222112111121121212212111122212111111112212111111111111111111", "positions_angstrom": [[0.485, 5.237, 12.193], [2.746, 5.889, 10.953], [2.245, 6.961, 6.276], [9.739, 0.756, 5.49], [1.394, 10.279, 12.589], [5.187, 10.393, 10.86], [4.377, 3.445, 7.058], [8.325, 4.834, 6.838], [2.793, 5.748, 7.205], [3.972, 4.904, 6.425], [1.731, 2.239, 9.128], [9.006, 8.667, 5.817], [1.808, 1.358, 12.776], [4.078, 9.32, 13.133], [6.05, 4.673, 9.066], [8.778, 0.322, 10.709], [5.438, 9.182, 6.894], [8.047, 7.608, 6.614], [8.058, 1.578, 7.26], [9.759, 3.345, 9.994], [4.098, 8.044, 10.667], [2.16, 9.079, 8.027], [0.265, 2.458, 7.066], [9.608, 6.411, 8.849], [4.755, 3.789, 8.618], [7.027, 3.779, 10.01], [0.989, 7.739, 12.049], [0.615, 9.258, 11.65], [3.973, 8.956, 6.218], [8.907, 6.578, 13.189], [6.451, 1.424, 7.138], [8.11, 1.708, 11.297], [2.534, 6.152, 13.557], [10.213, 9.863, 7.697], [9.409, 5.64, 11.982], [8.528, 4.273, 12.07], [1.187, 9.284, 5.619], [5.39, 5.878, 9.919], [5.381, 8.632, 13.965], [9.506, 5.06, 7.951], [9.301, 6.206, 10.427], [1.747, 6.289, 12.202], [5.422, 9.258, 8.537], [1.712, 4.614, 7.676], [3.032, 2.526, 6.944], [6.487, 8.022, 6.488], [5.645, 2.652, 6.426], [3.894, 6.578, 10.034], [9.346, 2.083, 6.4], [3.34, 6.514, 8.517], [2.411, 8.58, 6.491], [6.914, 4.845, 7.685], [8.654, 0.254, 13.822], [8.411, 7.38, 8.223], [1.042, 9.429, 10.114], [9.974, 0.888, 9.759], [0.389, 2.168, 10.138], [0.404, 7.352, 8.62], [8.251, 6.157, 5.901], [1.647, 2.975, 7.699], [6.047, 0.08, 6.334], [4.824, 9.042, 11.707], [5.942, 1.275, 8.671], [8.336, 3.259, 10.834], [10.173, 9.781, 6.076], [6.062, 10.376, 9.508], [8.738, 3.546, 5.916], [0.898, 2.147, 11.644], [0.667, 8.96, 8.641], [6.199, 9.651, 14.886], [9.505, 9.625, 11.552], [1.465, 1.838, 14.267], [4.774, 4.384, 15.075], [1.584, 4.517, 22.74], [8.581, 4.511, 22.746], [-0.168, 0.376, 22.448], [-0.163, 7.1, 23.841], [6.806, 8.473, 20.14], [5.158, 9.587, 20.58], [6.835, 5.626, 22.461], [7.446, 0.89, 15.161], [6.835, 0.377, 22.455], [5.086, 5.957, 24.272], [-0.184, 3.097, 22.257], [3.333, 1.848, 23.841], [8.485, 4.308, 20.567], [1.582, 0.708, 24.258], [3.393, 10.168, 18.106], [5.081, 3.145, 24.226], [9.066, 7.048, 19.996], [1.592, 8.4, 24.204], [3.351, 8.35, 22.253], [-0.172, 1.849, 23.84], [1.483, 4.401, 20.65], [3.342, 7.102, 23.841], [4.808, 1.828, 20.125], [8.588, 8.398, 24.218], [5.135, 4.403, 20.536], [1.588, 5.961, 24.264], [1.576, 3.147, 24.207], [5.088, 9.762, 22.737], [0.051, 8.515, 20.056], [8.584, 0.702, 24.266], [3.337, 0.377, 22.446], [5.092, 8.399, 24.216], [8.594, 0.057, 18.572], [1.845, 5.814, 17.795], [5.087, 4.512, 22.749], [8.133, 1.726, 19.548], [3.436, 0.126, 19.932], [2.161, 4.515, 16.172], [3.548, 5.891, 15.28], [5.079, 0.702, 24.264], [6.635, 5.552, 16.794], [6.14, 8.388, 12.459], [6.831, 1.848, 23.848], [2.207, 1.81, 19.507], [8.583, 9.762, 22.739], [1.562, 7.052, 16.194], [8.59, 5.955, 24.27], [3.341, 3.098, 22.26], [0.032, 4.813, 18.162], [3.339, 5.624, 22.456], [6.193, 3.528, 16.128], [7.044, 9.396, 18.373], [3.321, 4.605, 18.649], [1.126, 6.916, 19.398], [8.575, 3.146, 24.224], [6.829, 3.095, 22.263], [1.586, 9.766, 22.733], [6.154, 3.578, 18.247], [-0.166, 5.623, 22.455], [5.239, 5.483, 18.449], [1.679, 9.712, 20.619], [10.115, 5.352, 20.064], [8.634, 9.588, 20.549], [-0.186, 9.584, 18.428], [7.611, 10.09, 9.853], [3.26, 3.361, 20.196], [5.988, 6.856, 19.518], [-0.169, 8.348, 22.255], [6.84, 7.102, 23.848], [6.611, 2.881, 20.128], [6.841, 8.347, 22.258], [5.003, 7.26, 14.669], [3.343, 1.68, 12.435], [-0.21, 6.714, 15.055], [7.383, 6.359, 14.884], [1.988, 2.472, 17.242], [4.307, 1.655, 14.361], [0.65, 3.987, 14.636], [5.601, 1.614, 16.049], [5.129, 9.681, 16.93], [8.686, 5.332, 17.286], [2.107, 8.945, 17.006], [-0.054, 2.033, 20.145], [-0.044, 1.149, 15.532], [8.692, 8.675, 13.68], [8.677, 0.718, 16.684], [3.904, 6.47, 17.213], [7.682, 2.908, 15.047], [4.034, 2.479, 10.577]]}, "run_times": ["melt and quench of 2 cells with the learned potential PET-MAD, 64 runs (162 atoms): 2,714 to 6,648 s each on 4 vCPUs (AMD EPYC, Intel Xeon).", "r²SCAN relaxation, 126 runs (162 atoms): 126 to 1,139 s each on 16 vCPUs (AMD EPYC, Intel Xeon).", "HSE06 single point, 3 runs (162 atoms): 479 to 527 s each on 16 vCPUs (AMD EPYC)."]}